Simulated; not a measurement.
{"series": "On surfaces of AlF₃, GaCl₃ hands one Cl to a metal atom, and leaves with one of the surface's halogen atoms", "what_changes": "the face or the site", "about": "These values are gathered from the members' own records, and the series may have further members that aren't given here. A pair of members is compared in the methods that have both. The methods disagree on it if two put it in opposite orders, each by more than any stated margin, and it's otherwise too close to tell if one is within that margin. Signs are counted likewise. A percentage is null where the mean size is within the margin. Agreement between methods doesn't show that they're right.", "quantities": [{"quantity": "the largest rise on the whole way from the reactants to the products, any desorption included, in eV", "methods_and_checks": ["A model of a step in thermal atomic layer etching. Materials and reagents are varied systematically, so this pair needn't be a known or workable etch. A star marks what is bound to the surface. Each gas is the one written molecule, though some would condense or form dimers, as those of Al and Ga do strongly. Plane-wave PAW DFT on slabs in the DFT code, with no zero-point terms. A learned potential proposed the structures, r²SCAN+rVV10 converged them, and any other method is a single point on those. This sort missed our check against the temperatures at which chlorosilanes begin to exchange Cl for F on fluoride powders, which tests only an order. Over 14 cases, the path's highest point over the free reagent in r²SCAN+rVV10 put 16 of 22 like pairs (73%) in the measured order, where the mark was 75% and chance gives 50%. No other reagent or sort of surface was tested. Si(CH₃)₄, which doesn't react, lay above SiCl₄ on 5 of the 5 fluorides that have both values, where the mark was 5 of 6. No single step's measured barrier was found. RPBE has no dispersion term, so can put a state that dispersion binds, as it does a large adsorbed molecule, far too high. The methods' agreement is therefore also counted without it. A search with twice the effort and another seed led DFT to a highest saddle or a product over 0.1 eV lower in 8 of 28 repeated cases (by up to 1.19 eV), and to another sort of outcome in 3. On bare oxides alone, it found a lower one in 4 of 7. "]}, {"quantity": "the adsorption energy, in eV", "methods_and_checks": ["A model of a step in thermal atomic layer etching. Materials and reagents are varied systematically, so this pair needn't be a known or workable etch. A star marks what is bound to the surface. Each gas is the one written molecule, though some would condense or form dimers, as those of Al and Ga do strongly. Plane-wave PAW DFT on slabs in the DFT code, with no zero-point terms. A learned potential proposed the structures, r²SCAN+rVV10 converged them, and any other method is a single point on those. This sort missed our check against the temperatures at which chlorosilanes begin to exchange Cl for F on fluoride powders, which tests only an order. Over 14 cases, the path's highest point over the free reagent in r²SCAN+rVV10 put 16 of 22 like pairs (73%) in the measured order, where the mark was 75% and chance gives 50%. No other reagent or sort of surface was tested. Si(CH₃)₄, which doesn't react, lay above SiCl₄ on 5 of the 5 fluorides that have both values, where the mark was 5 of 6. No single step's measured barrier was found. RPBE has no dispersion term, so can put a state that dispersion binds, as it does a large adsorbed molecule, far too high. The methods' agreement is therefore also counted without it. A search with twice the effort and another seed led DFT to a highest saddle or a product over 0.1 eV lower in 8 of 28 repeated cases (by up to 1.19 eV), and to another sort of outcome in 3. On bare oxides alone, it found a lower one in 4 of 7. "], "members": [{"member": "α-AlF₃(01-12) at its fivefold site", "note": "F* + GaCl₃ → Cl* + GaFCl₂. The gas is bound as an adduct, by its Ga to the surface's F. Once the gas had left, the ligand moved to another atom. Its own record lists a doubt.", "r²SCAN+rVV10": -1.92, "HSE06-D3(BJ)": -1.71, "rev-vdW-DF2": -1.42, "RPBE": -0.12, "ωB97M-V": -1.8}, {"member": "α-AlF₃(01-12) at its sixfold site", "note": "F* + GaCl₃ → Cl* + GaFCl₂. The gas is bound as an adduct, by its Ga to the surface's F.", "HSE06-D3(BJ)": -1.92, "rev-vdW-DF2": -1.62, "RPBE": -0.3, "ωB97M-V": -2.04}, {"member": "α-AlF₃(01-12) with one added AlF₃ unit", "note": "F* + GaCl₃ → Cl* + GaFCl₂. The gas is bound as an adduct, by its Ga to the surface's F. Its own record lists a doubt.", "r²SCAN+rVV10": -2.02, "HSE06-D3(BJ)": -1.88, "rev-vdW-DF2": -1.56, "RPBE": -0.42, "ωB97M-V": -1.94}]}, {"quantity": "the reaction energy, in eV", "methods_and_checks": ["A model of a step in thermal atomic layer etching. Materials and reagents are varied systematically, so this pair needn't be a known or workable etch. A star marks what is bound to the surface. Each gas is the one written molecule, though some would condense or form dimers, as those of Al and Ga do strongly. Plane-wave PAW DFT on slabs in the DFT code, with no zero-point terms. A learned potential proposed the structures, r²SCAN+rVV10 converged them, and any other method is a single point on those. This sort missed our check against the temperatures at which chlorosilanes begin to exchange Cl for F on fluoride powders, which tests only an order. Over 14 cases, the path's highest point over the free reagent in r²SCAN+rVV10 put 16 of 22 like pairs (73%) in the measured order, where the mark was 75% and chance gives 50%. No other reagent or sort of surface was tested. Si(CH₃)₄, which doesn't react, lay above SiCl₄ on 5 of the 5 fluorides that have both values, where the mark was 5 of 6. No single step's measured barrier was found. RPBE has no dispersion term, so can put a state that dispersion binds, as it does a large adsorbed molecule, far too high. The methods' agreement is therefore also counted without it. A search with twice the effort and another seed led DFT to a highest saddle or a product over 0.1 eV lower in 8 of 28 repeated cases (by up to 1.19 eV), and to another sort of outcome in 3. On bare oxides alone, it found a lower one in 4 of 7. "], "members": [{"member": "α-AlF₃(01-12) at its fivefold site", "note": "F* + GaCl₃ → Cl* + GaFCl₂. Once the gas had left, the ligand moved to another atom. A first search with the ligand held on the reacting atom put it 0.7 eV higher in r²SCAN+rVV10. Its own record lists a doubt.", "r²SCAN+rVV10": 0.7, "HSE06-D3(BJ)": 0.68, "rev-vdW-DF2": 0.69, "RPBE": 0.75, "ωB97M-V": 0.68}, {"member": "α-AlF₃(01-12) at its sixfold site", "note": "F* + GaCl₃ → Cl* + GaFCl₂.", "r²SCAN+rVV10": 0.7, "HSE06-D3(BJ)": 0.68, "rev-vdW-DF2": 0.69, "RPBE": 0.75, "ωB97M-V": 0.68}, {"member": "α-AlF₃(01-12) with one added AlF₃ unit", "note": "F* + GaCl₃ → Cl* + GaFCl₂. Its own record lists a doubt.", "r²SCAN+rVV10": 0.66, "HSE06-D3(BJ)": 0.65, "rev-vdW-DF2": 0.66, "RPBE": 0.63, "ωB97M-V": 0.65}], "agreement": {"margin": 0.03, "all methods but RPBE": {"on_each_member's_sign": {"agree": 3, "disagree": 0}, "on_each_pair's_order": {"agree": 0, "disagree": 0, "too_close_to_tell": 3}}, "all methods": {"on_each_member's_sign": {"agree": 3, "disagree": 0}, "on_each_pair's_order": {"agree": 0, "disagree": 0, "too_close_to_tell": 3}}, "HSE06-D3(BJ) against r²SCAN+rVV10": {"on_each_member's_sign": {"agree": 3, "disagree": 0}, "on_each_pair's_order": {"agree": 0, "disagree": 0, "too_close_to_tell": 3}, "mean_difference": -0.0167, "mean_absolute_difference_as_percent_of_the_mean_size": 2.4, "mean_absolute_difference_in_changes_between_members_as_percent_of_their_mean_size": null}, "rev-vdW-DF2 against r²SCAN+rVV10": {"on_each_member's_sign": {"agree": 3, "disagree": 0}, "on_each_pair's_order": {"agree": 0, "disagree": 0, "too_close_to_tell": 3}, "mean_difference": -0.00667, "mean_absolute_difference_as_percent_of_the_mean_size": 1.0, "mean_absolute_difference_in_changes_between_members_as_percent_of_their_mean_size": null}, "ωB97M-V against r²SCAN+rVV10": {"on_each_member's_sign": {"agree": 3, "disagree": 0}, "on_each_pair's_order": {"agree": 0, "disagree": 0, "too_close_to_tell": 3}, "mean_difference": -0.0167, "mean_absolute_difference_as_percent_of_the_mean_size": 2.4, "mean_absolute_difference_in_changes_between_members_as_percent_of_their_mean_size": null}, "RPBE against r²SCAN+rVV10": {"on_each_member's_sign": {"agree": 3, "disagree": 0}, "on_each_pair's_order": {"agree": 2, "disagree": 0, "too_close_to_tell": 1}, "mean_difference": 0.0233, "mean_absolute_difference_as_percent_of_the_mean_size": 6.3, "mean_absolute_difference_in_changes_between_members_as_percent_of_their_mean_size": null}}}]}